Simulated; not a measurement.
{"formula": "ScHfFeIr", "space_group": "F-43m", "property": "orbital make-up of the electronic states", "method": {"name": "r²SCAN, with Löwdin's projections of the states", "program": "our DFT code", "known_error": "In our tests on 61 crystals, our DFT code and VASP agreed within 0.05 eV on a centre and 1 point on a share nine times in ten, but another choice of orbitals often changes a share by 10 to 60% of itself, and typically moves a centre by 0.1 eV, or by 0.3 for an early metal's d and 0.7 for a metal's p."}, "notes": ["Our DFT code projects the states on free atoms' orbitals, made orthogonal by Löwdin's method, and our own script averages over energy, so counts and shares are approximate.", "A shell's centre is the mean energy of the middle 80% of its filled states, over all its element's atoms, and its marks are the means around their 10% and 90% points. Its count includes its share of the bonds, so a formally empty shell has one too.", "Energies are from the Fermi level, and states are counted down to −12 eV, or −17 for Sc 3d and Hf 5d. A shell may have gaps between its marks, so its centre is a mean and needn't be a level. Weight in a distant band can pull a mark far out, and the centre too.", "Densities of states are of both spins, and are converged to about 5%, except beside narrow peaks and in dips. Those at the Fermi level are averaged over about 0.1 eV, so beside a steep edge they take in its tail.", "The rest of the states lies in shells that aren't named, such as most elements' outer s, or in no orbital, as between the atoms. Most metals' empty p shells aren't projected on, so their neighbours' counts and shares take in part of that weight.", "The d shell of Sc is wide enough to take in part of the neighbours' states, so its weight in the filled states and at the Fermi level can be too high.", "These states are calculated without spin–orbit coupling, which would split Hf 5d and Ir 5d.", "The remaining notes are on the crystal's structure and ground state.", "r²SCAN puts the magnetic metals Cr, Fe and Co too low in energy beside many of their compounds, so one that has been made can seem unstable, most of all where that element is among its competing phases.", "r²SCAN can give a metal moments that are too large, or that the real one lacks, and can choose the wrong order."], "caution": "The crystal's structure or ground state is in some doubt; see the notes after the results.", "structure": {"cell": {"a": 6.383}, "sites": [["Sc", "4a", 0, 0, 0], ["Hf", "4b", 0.5, 0.5, 0.5], ["Fe", "4c", 0.25, 0.25, 0.25], ["Ir", "4d", 0.75, 0.75, 0.75]], "relaxed_in": "r²SCAN", "starting_structure": "a calculated one from the Alexandria database"}, "values": {"filled_shells": {"Sc 3d": {"electrons_per_atom": 1.9, "centre_eV": -2.35, "lower_mark_eV": -4.5, "upper_mark_eV": -0.6}, "Hf 5d": {"electrons_per_atom": 3.1, "centre_eV": -2.61, "lower_mark_eV": -4.5, "upper_mark_eV": -0.8}, "Fe 3d": {"electrons_per_atom": 7.0, "centre_eV": -1.21, "lower_mark_eV": -2.8, "upper_mark_eV": -0.5}, "Ir 5d": {"electrons_per_atom": 8.0, "centre_eV": -3.35, "lower_mark_eV": -4.3, "upper_mark_eV": -1.8}}, "states_at_the_fermi_level_per_eV_per_atom": 0.3, "mean_states_per_eV_per_atom_in_ranges_from_the_fermi_level": {"−1.5 to 0 eV": 1.39, "−0.3 to 0 eV": 0.27, "0 to 0.3 eV": 0.35, "0 to 1.5 eV": 0.53}, "shares_at_the_fermi_level_percent": {"Fe 3d": 34, "Hf 5d": 15, "Ir 5d": 12, "Sc 3d": 10, "the rest": 28}, "states_at_the_fermi_level_per_eV_per_atom_of_its_element": {"Sc 3d": 0.12, "Hf 5d": 0.18, "Fe 3d": 0.41, "Ir 5d": 0.15}}, "ground_state": {"method": "r²SCAN", "program": "our DFT code", "energy_above_hull_meV_per_atom": 86, "magnetic_order": "antiferromagnetic"}, "notes_on_the_results": {"notes": ["Within 1.5 eV of the Fermi level the density of states, per eV and atom and averaged over about 0.1 eV, is highest (2.23) at −1.40 eV. It stays above half of that from −1.63 to −0.38 eV, which reaches beyond those 1.5 eV. Within 1.5 eV of the Fermi level it is lowest (0.25) at −0.15 eV.", "The remaining notes are on the crystal's structure and ground state.", "In its magnetic order, a distortion strains the crystal by up to 0.5%, which is averaged out in the structure that is given."]}, "run_times": {"this_property": ["Our DFT code, r²SCAN single point with density of states (8 atoms, 384 k-points, 2,475-point k-mesh for the density of states, spin-polarised): 46 s on 16 vCPUs (AMD EPYC)."]}}